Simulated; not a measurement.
{"formula": "Ba3NdInS6", "space_group": "R-3c", "property": "refractive index and optical absorption", "method": {"name": "r²SCAN+rVV10 by independent particles, moved to HSE06's gap, without excitons, local fields, phonons or spin–orbit coupling", "program": "our DFT code", "known_error": "We have no test with 4f electrons held in the core, and in our tests on 54 other crystals with direct gaps over 1.2 eV, it missed the refractive index measured below the gap by 3% on average."}, "notes": ["The 4f electrons of Nd are held in the core, so every transition from or to them is missing, and the real crystal can absorb light below these onsets.", "Spin–orbit coupling, which is left out, may lower the onsets.", "The onsets share the error of HSE06's gap. In our tests on six semiconductors with 4f electrons in the core, HSE06's gap was narrower than the measured one, mostly an edge of absorption, by 0.35 eV on average and by up to 0.6.", "The remaining notes are on the crystal's structure and ground state.", "Nd is calculated as trivalent, with its 4f electrons held in the core, so their moment and levels are left out. Its PAW file is pslibrary's, regenerated with an added f projector that was set by agreement with VASP.", "The gap in r²SCAN+rVV10 is usually too narrow, but the 4f levels that are left out, above all Pr's and Tb's, can really lie inside a wide gap, and make the real one narrower still."], "values": {"refractive_index_at_long_wavelengths": 2.34, "electronic_permittivity": 5.47, "refractive_index_at_589_nm": 2.46, "refractive_index_at_589_nm_by_polarisation": {"across c": 2.42, "along c": 2.54}, "birefringence_at_long_wavelengths": 0.093, "birefringence_at_589_nm": 0.121, "abbe_number": 14, "onset_of_direct_absorption_at_1_per_μm_eV": 3.51, "onset_above_band_gap_eV": 0.15, "onset_of_direct_absorption_at_10_per_μm_eV": 3.69, "direct_absorption_at_589_nm_per_μm": 0, "efficiency_of_an_ideal_solar_cell_0.5_μm_thick_by_direct_absorption_percent": 1.2}, "structure": {"cell": {"a": 12.128, "c": 14.013}, "sites": [["Ba", "18e", 0.379, 0, 0.25], ["Nd", "6a", 0, 0, 0.25], ["In", "6b", 0, 0, 0], ["S", "36f", 0.0269, 0.1856, 0.3862]], "relaxed_in": "r²SCAN+rVV10", "starting_structure": "a guess, made by putting other elements into another crystal's structure, and relaxing or resizing it with learned potentials"}, "ground_state": {"method": "r²SCAN+rVV10", "program": "our DFT code", "energy_above_hull_meV_per_atom": 0, "magnetic_order_without_4f_moments": "none"}, "notes_on_the_results": {"notes": ["Every transition is moved up by 0.58 eV, which makes the least direct gap 3.45 eV, as in HSE06. The band gap in HSE06 is 3.36 eV, and without phonons nothing is absorbed between the two.", "The transition across r²SCAN+rVV10's least direct gap, at Γ, is allowed: its Kane energy 2|p|²/m is 1.80 eV, as a mean over polarisations (0.00 across c and 5.4 along c). Another strong transition lies only 0.13 eV higher, and isn't counted.", "Some polarisation reaches 1 per μm at 3.46 eV, and at 3.58 eV all of them do, a spread of 0.12 eV. By axis, it is first reached at 3.58 eV across c and 3.46 eV along c.", "Up to 10 eV, the mean ε₂, smoothed by 0.1 eV, has peaks of 4.8 at 4.1 eV and 11 at 6.4 eV."]}, "run_times": {"this_property": ["Our DFT code, HSE06 single point with band energies (22 atoms, 3×3×3 k-mesh, bands at 3 k-points): 7.4 min on 16 vCPUs (Intel Xeon).", "Our DFT code, r²SCAN+rVV10 single point with independent-particle optics (22 atoms, 32 k-points, 237 bands, k·p interpolation between the k-points): 3.0 min on 4 vCPUs (Intel Xeon).", "Our DFT code, r²SCAN+rVV10 single point with independent-particle optics (22 atoms, 32 k-points, 1 k-point for the optics, 86 empty bands): 72 s on 4 vCPUs (Intel Xeon).", "Together these used 2.3 vCPU-hours."]}}